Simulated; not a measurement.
{"formula": "C4H3N5O3", "space_group": "P2_1/c", "property": "band gap", "method": {"name": "HSE06, without phonons or spin–orbit coupling, but for the values that name the coupling", "program": "dft", "known_error": ""}, "notes": ["HSE06's band edges were sought on its k-mesh, at points where the ground state's bands lie at or near their edges, and where its own levels pointed to a narrower gap. So a place that symmetry doesn't fix is usually taken from those bands, and is only rough.", "Coordinates of k are in the reciprocal axes of the conventional cell."], "structure": {"cell": {"a": 8.542, "b": 5.676, "c": 14.363, "beta": 117.95}, "sites": [["C", "4e", 0.0533, 0.2034, 0.1915], ["C", "4e", 0.1307, 0.6283, 0.6041], ["C", "4e", 0.2877, 0.661, 0.59], ["C", "4e", 0.3949, 0.0407, 0.1353], ["H", "4e", 0.0718, 0.6079, 0.3426], ["H", "4e", 0.0325, 0.1138, 0.6651], ["H", "4e", 0.1142, 0.1966, 0.2774], ["O", "4e", -0.002, 0.7469, 0.579], ["O", "4e", 0.3634, 0.7746, 0.3214], ["O", "4e", 0.3798, 0.0664, 0.8954], ["N", "4e", 0.1668, 0.0905, 0.1555], ["N", "4e", 0.3136, 0.6613, 0.0411], ["N", "4e", 0.3273, 0.5053, 0.9978], ["N", "4e", 0.3213, 0.1863, 0.1738], ["N", "4e", 0.4387, 0.5876, 0.3595]], "relaxed_in": "r²SCAN+rVV10", "starting_structure": "a measured one from the Crystallography Open Database"}, "values": {"band_gap_eV": 2.4, "gap_type": "indirect", "valence_top_at": "Γ", "conduction_bottom_at": "near k = (0, 0.43, 0)", "least_direct_gap_eV": 2.52, "least_direct_gap_at": "Γ", "band_gap_with_spin_orbit_eV": 2.4}, "ground_state": {"method": "r²SCAN+rVV10", "program": "dft", "energy_above_hull_meV_per_atom": 561, "band_gap_eV": 1.69, "magnetic_order": "none"}, "notes_on_the_results": {"notes": ["Spin–orbit coupling doesn't change the gap in r²SCAN on this structure, and so is taken not to change HSE06's.", "The remaining notes are on the crystal's structure and ground state.", "Its volume ends 8% smaller than in the measured structure from which it began. The calculation leaves out thermal and zero-point expansion."]}, "run_times": {"this_property": ["HSE06 single point with band energies (60 atoms, 18 k-points, bands at 7 k-points): 45 s on 32 vCPUs (Intel Xeon).", "r²SCAN single point, 2 runs (60 atoms): 4 s (18 k-points) and 43 s (72 k-points) on 16 vCPUs.", "r²SCAN single point with band energies, 3 runs (60 atoms, 18 k-points): from 10 s (bands at 8 k-points) to 64 s (bands at 55 k-points) on 16 vCPUs (Intel Xeon), summing to 96 s.", "r²SCAN+SOC single point with band energies (60 atoms, 18 k-points, with a search for the band edges over many further k-points): 53 s on 16 vCPUs (Intel Xeon).", "Together these used 76 vCPU-minutes.", "Of these, the runs added for a study of the band edges with spin–orbit coupling (methods run: r²SCAN, r²SCAN+SOC) used 52 vCPU-minutes.", "A calculation may also rest on runs that weren't added for it."]}}